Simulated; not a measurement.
{"property": "core-level binding energies and their shifts (XPS)", "surface": "Si₀.₅Ge₀.₅(100)-(2×1), with one H on each dimer atom", "species": "CF3COOH (trifluoroacetic acid), after a reaction on the surface. It has become C2H2F3O2 (with H from the slab, bonded to the surface's Si). Within the slab 1 Si–H bond opened.", "structure_from": "r²SCAN+rVV10 in our DFT code relaxed it, after a search with a learned potential. That search was for the whole adsorbate and met this product on the way, so other products may lie lower, and the barrier to it wasn't calculated. In that functional it lies at -1.54 eV from the clean slab and the free adsorbate.", "series": ["Core levels of the products of the adsorption of the carboxylic acids, RCOOH, on Si₀.₅Ge₀.₅(100)-(2×1), with one H on each dimer atom, changing the group R", "Core levels of the products of the adsorption of CF3COOH on H-ended (100) faces, changing the semiconductor"], "slab": "The slab was cut from the bulk crystal, with 7 atomic layers and an H-capped back. The lowest 2 layers and their H are held. Here its cell has 28 Si, 28 Ge, 25 H, 2 O, 2 C and 3 F in all, on 1.22 nm², which makes 0.82 of the added species per nm². The alloy is one random arrangement, with each layer half Ge and every dimer Si–Ge, whereas Ge gathers at a real face.", "definition": "A binding energy is the energy that takes one electron out of that atom's core shell, with the other electrons relaxed and the nuclei held, as in the main line of an X-ray photoelectron spectrum (XPS). It counts from the clean face's vacuum level, with the substrate's own lines held where they are on the clean face, as spectra are aligned in practice. A measured spectrum counts from the sample's Fermi level, and so lies several eV lower, so it's the distances between the lines here, the substrate's included, that compare with one. A shift is this line less the other, so that a positive one is a higher binding energy. Its initial-state part is the change in the depth of the shell's Kohn–Sham level without a hole, and its final-state part is the rest, which is negative where the hole is better screened. Satellites, multiplets and vibrations are left out.", "method": "Plane-wave PAW DFT in VASP 6.6.1, in r²SCAN, HSE06 and PBEsol, all on that one structure, with a cutoff of 450 eV, real-space projectors, Gaussian smearing of 0.05 eV, a shifted 2×2 mesh, and the Coulomb kernel cut off across the vacuum. The PAW files are Si_GW, Ge_d, H, O, C and F. Each energy is the difference of two self-consistent total energies, with and without the hole (ΔSCF). The hole is spherical and has no spin, and the rest of the core is frozen. The runs have no spin. The electron leaves the slab. Our own classical correction turns the thin slab, with a hole in every cell, into a thick solid with one hole. It treats the hole as a charge in a layered dielectric (after Komsa and Pasquarello, Phys. Rev. Lett. 110, 095505, 2013), whose permittivity is the slab's own answer to a field in r²SCAN. With a hole the bands' fillings are held, with few or no empty bands, so VASP's warnings of too few bands and of their order are expected. The energy is minimised until a step gains under 3 meV, or for at most 16 steps (twice, if those still gain over 30), in PBEsol from the ground state's orbitals, and then in each other functional from the last one's. That aims at the state which grows out of the ground state, though where the hole pulls an empty level down, electrons can drift into it. Ge's 3d shell is in the valence, so a hole in its 3p shell stands in for one in 3d. HSE06 took one point of that mesh, plus r²SCAN's change from there to the whole mesh. Charges are Bader's, from critic2, and count the hole's own. They're only a rough guide to a shift, since a hole makes its atom's basin swell, and the border between two atoms of one element moves easily. So a species' gain of Bader electrons overstates what the hole draws from the slab, most of all where its atom is bonded to the surface. A bond here is a distance within about 0.4 Å of the sum of two covalent radii.", "scale": "The calculation gives only differences, so each functional is made to match one measured line of each element, which no shift depends on: O 1s at 539.9 eV in H2O gas (as given by Ozaki et al., 2016); F 1s at 694.31 eV in HF gas (as given by Beach, 1985); C 1s at 290.84 eV in CH4 gas (as given by Wang and Chong, 2025); Si 2p3/2 at 107.1 eV in SiH4 gas (our estimate from the 107.3 eV that Ozaki et al., 2016 give for Si 2p, which we take for the doublet's centre); Ge 3d5/2 at 36.85 eV in GeH4 gas (our estimate from the unresolved doublet's 36.9 eV in Perry and Jolly, 1973, on a later calibration).", "known_errors": "Our lab check was on bare and ended faces of Si, Ge, diamond and SiC, small organic molecules on Si and Ge, and bare III–V faces. r²SCAN missed 31 measured shifts between two lines of one element in one sample by 0.12 eV on average, or 25% of their mean size (HSE06 by 0.12 eV and PBEsol by 0.14 eV), and by 0.6 at most, and had the right sign in 24 of the 25 of 0.2 eV or more. It missed 6 distances between lines of unlike elements by 0.17 eV on average, or 0.06% (HSE06 by 0.16 eV and PBEsol by 0.24 eV), and by 0.3 at most. In a change of those from one species or surface to another it missed by 0.23 eV, or 25% of the changes' mean size. That met our own marks. On the molecules by which we chose the PAW files, r²SCAN's shifts differed on average from those of all-electron PySCF, whose whole core relaxes, by 0.03 eV for O (2%; 8 molecules; 0.05 eV in the final-state part alone), 0.03 eV for F (3%; 8 molecules; 0.01 eV in the final-state part alone), 0.05 eV for C (1%; 10 molecules; 0.03 eV in the final-state part alone), 0.18 eV for Si (7%; 6 molecules; 0.11 eV in the final-state part alone) and 0.04 eV for Ge (1%; 5 molecules; 0.10 eV in the final-state part alone). In tests on a few insulators and semiconductors, a line moved by 0.03 eV on average and 0.16 at most with the holes twice as far apart, at the same coverage (21 holes, in PBEsol); by 0.03 eV on average and 0.10 at most with a thicker slab (9 holes, in PBEsol); by 0.01 eV on average and 0.08 at most with a finer k-mesh (15 holes, in PBEsol); by 0.03 eV on average and 0.13 at most with a cutoff of 600 eV and exact projectors (9 holes, in r²SCAN). Between our thin slabs of one compound, the distance of the substrate's own lines from each other varies by up to about 0.4 eV (0.7 in SrTiO₃). No shift of a surface species from a free molecule was checked against measurements, and such a one also has the error of the face's vacuum level. The lines are for this coverage, and include the field of the species in the other cells. In three PBEsol tests outside metals, a quarter of the coverage moved a line by 0.14 to 0.37 eV, or 14 to 27% of the species' change to the vacuum level. A line also depends on its structure: bonds 0.02 Å shorter moved one molecule's Hf 4f by 0.22 eV.", "substrate": {"about": "Its own lines are of a hole on one atom near the clean slab's middle, which is only 4 Å under its outermost atoms, moved by their initial-state shifts to the mean of that element's atoms there.", "binding_energy_eV": {"Si 2p3/2": {"r²SCAN": 103.95, "HSE06": 104.0, "PBEsol": 104.08}, "Ge 3d5/2": {"r²SCAN": 33.63, "HSE06": 33.68, "PBEsol": 33.69}}, "standard_deviation_of_those_atoms'_levels_in_r²SCAN_eV": {"Si": 0.18, "Ge": 0.12}, "electronic_permittivity_in_the_slab's_middle_in_r²SCAN": 12.2, "change_of_the_vacuum_level_from_the_clean_face's_in_r²SCAN_eV": 0.32}, "lines": [{"line": "O 1s", "atom": "O1", "which_is": "O in C2H2F3O2, bonded to C, and to Si of the surface", "atoms_like_it_with_itself": 1, "bond_lengths_ang": {"C": [1.39], "surface Si": [1.68]}, "height_over_the_clean_face's_outermost_heavy_atom_ang": 1.5, "binding_energy_eV": {"r²SCAN": 536.87, "HSE06": 536.82, "PBEsol": 536.87}, "shifts": [{"from": "free CF3COOH's O bonded to C", "eV": {"HSE06": -2.67, "PBEsol": -2.61}, "initial-state_part_in_r²SCAN_eV": -0.09, "final-state_part_in_r²SCAN_eV": -2.5}], "in_r²SCAN": {"bader_charge_without_and_with_the_hole_e": [-1.39, -0.81], "species'_gain_of_bader_electrons_with_the_hole": 0.21}}, {"line": "F 1s", "atom": "F2", "which_is": "F in C2H2F3O2, bonded to C", "atoms_like_it_with_itself": 3, "bond_lengths_ang": {"C": [1.34]}, "height_over_the_clean_face's_outermost_heavy_atom_ang": 3.8, "binding_energy_eV": {"r²SCAN": 692.96, "HSE06": 692.96, "PBEsol": 692.91}, "shifts": [{"from": "free CF3COOH's F bonded to C", "eV": {"r²SCAN": -1.62, "HSE06": -1.66, "PBEsol": -1.63}, "initial-state_part_in_r²SCAN_eV": -0.42, "final-state_part_in_r²SCAN_eV": -1.2}], "in_r²SCAN": {"bader_charge_without_and_with_the_hole_e": [-0.66, 0.08], "species'_gain_of_bader_electrons_with_the_hole": 0.1, "range_of_the_like_atoms'_initial-state_shifts_from_this_one_eV": [-0.01, 0.05], "correction_for_the_hole's_images_already_included_eV": 3.19}}, {"line": "C 1s", "atom": "C3", "which_is": "C in C2H2F3O2, bonded to H, 2 O and C", "atoms_like_it_with_itself": 1, "bond_lengths_ang": {"H": [1.1], "O": [1.39, 1.39], "C": [1.53]}, "height_over_the_clean_face's_outermost_heavy_atom_ang": 1.8, "binding_energy_eV": {"r²SCAN": 293.22, "HSE06": 293.32, "PBEsol": 293.07}, "shifts": [{"from": "free CF3COOH's C bonded to 2 O and C", "eV": {"r²SCAN": -3.18, "HSE06": -3.33, "PBEsol": -3.17}, "initial-state_part_in_r²SCAN_eV": -0.89, "final-state_part_in_r²SCAN_eV": -2.29}], "in_r²SCAN": {"bader_charge_without_and_with_the_hole_e": [1.18, 0.02], "species'_gain_of_bader_electrons_with_the_hole": 0.18, "correction_for_the_hole's_images_already_included_eV": 2.76}}, {"line": "O 1s", "atom": "O4", "which_is": "O in C2H2F3O2, bonded to H and C", "atoms_like_it_with_itself": 1, "bond_lengths_ang": {"H": [0.97], "C": [1.39]}, "height_over_the_clean_face's_outermost_heavy_atom_ang": 1.4, "binding_energy_eV": {"r²SCAN": 538.04, "HSE06": 538.02, "PBEsol": 537.96}, "shifts": [{"from": "free CF3COOH's O bonded to H and C", "eV": {"r²SCAN": -3.33, "HSE06": -3.36, "PBEsol": -3.36}, "initial-state_part_in_r²SCAN_eV": -1.33, "final-state_part_in_r²SCAN_eV": -2.0}], "in_r²SCAN": {"bader_charge_without_and_with_the_hole_e": [-1.19], "species'_gain_of_bader_electrons_with_the_hole": 0.14, "correction_for_the_hole's_images_already_included_eV": 2.69}}, {"line": "C 1s", "atom": "C5", "which_is": "C in C2H2F3O2, bonded to 3 F and C", "atoms_like_it_with_itself": 1, "bond_lengths_ang": {"F": [1.34, 1.34, 1.35], "C": [1.53]}, "height_over_the_clean_face's_outermost_heavy_atom_ang": 3.4, "binding_energy_eV": {"r²SCAN": 297.05, "HSE06": 297.26, "PBEsol": 296.85}, "shifts": [{"from": "free CF3COOH's C bonded to 3 F and C", "eV": {"r²SCAN": -2.08, "HSE06": -2.12, "PBEsol": -2.07}, "initial-state_part_in_r²SCAN_eV": -0.66, "final-state_part_in_r²SCAN_eV": -1.42}], "in_r²SCAN": {"bader_charge_without_and_with_the_hole_e": [1.87, 0.92], "species'_gain_of_bader_electrons_with_the_hole": 0.12, "correction_for_the_hole's_images_already_included_eV": 3.08}}, {"line": "Si 2p3/2", "atom": "Si6", "which_is": "surface Si bonded to Si and 2 Ge, and to O of the species", "atoms_like_it_with_itself": 1, "bond_lengths_ang": {"Si": [2.36], "Ge": [2.4, 2.44], "species O": [1.68]}, "height_over_the_clean_face's_outermost_heavy_atom_ang": -0.1, "binding_energy_eV": {"r²SCAN": 104.87, "HSE06": 104.93, "PBEsol": 104.9}, "shifts": [{"from": "the substrate's own line", "eV": {"r²SCAN": 0.92, "HSE06": 0.93, "PBEsol": 0.82}, "initial-state_part_in_r²SCAN_eV": 0.6, "final-state_part_in_r²SCAN_eV": 0.32}], "in_r²SCAN": {"bader_charge_without_and_with_the_hole_e": [1.01, 0.16], "correction_for_the_hole's_images_already_included_eV": 2.31}}], "agreement_of_the_functionals": {"shifts_whose_sign_they_agree_on": 6, "shifts_whose_sign_they_disagree_on": 0, "their_mean_span": "0.08 eV, or 3% of the shifts' mean size"}, "clean_face's_top_atoms'_binding_energies_in_r²SCAN_eV": ["Si bonded to H and 3 Ge, 0.0 Å deep: 104.17", "Si bonded to H, Si and 2 Ge, 0.1 Å deep: 104.14", "Si bonded to H, 2 Si and Ge, 0.1 Å deep: 104.13", "Si bonded to Si and 3 Ge, 1.3 Å deep: 103.95"], "structure": {"about": "In Å, with z along the outward normal. The atoms with lines are numbered, and the rest of the species and the slab's nearest atoms follow.", "cell_ang": [[11.067, 0.0, 0.0], [0.0, 11.067, 0.0], [0.0, 0.0, 24.0]], "atoms": ["O1 0.00 0.00 0.00", "F2 -1.44 -0.23 2.27", "C3 -0.90 1.02 0.33", "O4 -0.47 2.28 -0.08", "C5 -1.07 0.98 1.85", "Si6 0.32 -0.42 -1.59", "H -1.88 0.86 -0.14", "F 0.09 1.30 2.46", "F -2.00 1.86 2.24", "H 0.39 2.45 0.33", "H 2.59 2.67 -0.14", "Si 1.21 1.36 -2.85", "Ge -1.56 -1.40 -2.72", "Ge 2.02 -2.18 -1.52", "H -3.17 3.08 -0.09", "Ge 3.02 2.30 -1.57", "H 2.41 -2.49 -0.07", "H -0.43 5.64 -0.16", "Ge -3.53 3.41 -1.55", "Si 2.51 0.06 -4.33", "Ge -0.24 -2.70 -4.31"]}, "run_times": ["the ground state of a slab in VASP, in PBEsol and then r²SCAN, with its answer to a field (88 atoms): 940 s on 16 vCPUs (AMD EPYC).", "the ground state of a slab in VASP, in PBEsol and then r²SCAN and then HSE06 (88 atoms): 1,465 s on 16 vCPUs (AMD EPYC).", "a core hole of a slab in VASP, in PBEsol and then r²SCAN, 6 runs (88 atoms): 402 to 1,267 s each on 16 vCPUs (AMD EPYC, Intel Xeon).", "a core hole of a slab in VASP, in PBEsol and then r²SCAN and then HSE06, 6 runs (88 atoms): 724 to 1,125 s each on 16 vCPUs (AMD EPYC, Intel Xeon)."]}